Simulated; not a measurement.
{"formula": "Sr2CoTiO6", "space_group": "Fm-3m", "property": "altermagnetism and spin splitting", "method": {"name": "r²SCAN+U (U = 2.3 eV on Co and 1.4 eV on Ti)", "program": "dft", "known_error": "Its classing of a given order agreed with a second analysis for all 137 antiferromagnets in our tests, so it is as sure as the calculated order and structure."}, "notes": ["In the calculated order, spins are opposed in half of the Co–Co pairs at 5.41 Å and in all at 7.66 Å. The real crystal's pattern can be another.", "The remaining notes are on the crystal's structure and ground state.", "In our tests on oxides, the gap in r²SCAN with a U missed measured ones by 0.5 eV on average, and was about as often too wide as too narrow.", "r²SCAN+U can choose the wrong magnetic order, or give one to a crystal that really has none."], "structure": {"cell": {"a": 7.657}, "sites": [["Sr", "8c", 0.25, 0.25, 0.25], ["Co", "4a", 0, 0, 0], ["Ti", "4b", 0.5, 0.5, 0.5], ["O", "24e", 0.2455, 0, 0]], "relaxed_in": "r²SCAN+U (U = 2.3 eV on Co and 1.4 eV on Ti)", "starting_structure": "a calculated one from the Alexandria database"}, "values": {"is_altermagnet": false, "largest_spin_moment_within_a_sphere_μB": 0.96}, "ground_state": {"method": "r²SCAN+U", "program": "dft", "energy_above_hull_meV_per_atom": 39, "magnetic_order": "antiferromagnetic"}, "notes_on_the_results": {"notes": ["It isn't an altermagnet, since a translation takes one spin's atoms to the other's, which makes the two spins' bands the same at every k-point. None of the orders that were searched is one."]}}